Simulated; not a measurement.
{"formula": "CeAuGe", "space_group": "P6_3mc", "property": "magnetic ground state among collinear orders", "method": {"name": "r²SCAN", "program": "dft", "known_error": "On compounds of Ce, Yb and the actinides in our tests, it told rightly whether a magnet has a net moment or is an antiferromagnet in 29 of 41, and gave moments to 30 of 43 that have no magnetic order."}, "notes": ["The moments are spins alone, and a site's is that within a sphere whose radius is about 0.4 of its atom's shortest bond.", "The values with spin–orbit coupling rest on a further run, with no atom moved and the spins started along c. All the others leave it out. A small change in Ce's spin doesn't show that the coupling matters little.", "r²SCAN leaves the 4f electron of trivalent Ce at the Fermi level, which can make an insulator a metal. A partly filled 4f shell has several states in r²SCAN, and a calculation can end in one that is up to 0.1 eV per atom above the lowest.", "r²SCAN can give a metal moments that are too large, or that the real one lacks, and can choose the wrong order.", "The moment on Ce is the spin alone, without the orbital moment, which opposes the spin and is usually larger."], "caution": "Some of these results are doubtful; see the notes after them.", "values": {"magnetic_order": "antiferromagnetic", "kind_of_order_is_decided_in_this_method": false, "net_moment_μB_per_formula_unit": 0.0, "site_moments_μB": {"Ce": [1.02, -1.02]}, "with_spin_orbit": {"sizes_of_spin_moments_μB": {"Ce": 0.99}}, "without_it_on_the_same_k_points": {"sizes_of_spin_moments_μB": {"Ce": 1.02}}, "list_of_orders": [{"order": "spins opposed in half of the Ce–Ce pairs at 4.02 Å and none at 4.47 Å", "energy_meV_per_magnetic_atom": -2.2}, {"order": "the ground state's order (spins opposed in all of the Ce–Ce pairs at 4.02 Å and 2/3 at 4.47 Å)", "energy_meV_per_magnetic_atom": -0.6}, {"order": "spins opposed in half of the Ce–Ce pairs at 4.02 Å and 2/3 at 4.47 Å", "energy_meV_per_magnetic_atom": -0.4}, {"order": "spins opposed in none of the Ce–Ce pairs at 4.02 Å and 2/3 at 4.47 Å", "energy_meV_per_magnetic_atom": -0.3}, {"order": "parallel spins", "energy_meV_per_magnetic_atom": 0}]}, "structure": {"cell": {"a": 4.47, "c": 8.046}, "sites": [["Ce", "2a", 0, 0, 0], ["Au", "2b", "1/3", "2/3", 0.2355], ["Ge", "2b", "1/3", "2/3", 0.7744]], "relaxed_in": "r²SCAN", "starting_structure": "a measured one from the Crystallography Open Database"}, "measured": ["The measured magnetic order is ferromagnetic, at low temperature (quoted by Reimann et al., Zeitschrift für Naturforschung B: A Journal of Chemical Sciences, 2023).", "A real order can be non-collinear, or repeat over a longer distance than any of the few arrangements that are calculated."], "ground_state": {"method": "r²SCAN", "program": "dft", "energy_above_hull_meV_per_atom": 0}, "notes_on_the_results": {"notes": ["By their coarse meshes of k-points, the list's energies can be several meV off.", "The magnetic order is undecided, since the states that were compared may fill their orbitals differently. The values are for the one that ends lowest. Spins are opposed in all of the Ce–Ce pairs at 4.02 Å and in 2/3 at 4.47 Å. The spins form alternating (102) layers, 2.8 Å apart.", "This is the lowest state found from seven collinear starts. The list's distances and energies, per Ce, are from rougher runs with fewer k-points, on the structure relaxed from parallel spins. With the full k-points, and relaxed only where that promised a gain, this state lies 214 meV per Ce below parallel spins. Relaxing this order promised next to no gain, so its structure is the one to which the parallel start relaxed. The order that is lowest in the list ends 1.3 meV per Ce above this one. The list leaves out further states, from +1.5 up.", "In our runs on such 4f spins, the parallel order and the best opposed one mostly lie within a few meV, so a difference this large probably comes from another filling of the 4f orbitals. So the order is in doubt.", "Spin–orbit coupling takes the ground state's density of states at the Fermi level from 0.08 to 0.22 per eV per atom."]}}